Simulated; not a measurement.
{"step": "TaH* + H* → Ta* + H2*", "face": "ε-TaN(10-11)", "about": "Part of a network of reactions for the thermal atomic layer deposition of TaN on itself. The slab was cut from the crystal at rev-vdW-DF2's lattice (a = 5.210, c = 2.913 Å), and is 9.2 Å thick, with its lowest 58% of atoms held and N outermost. In rev-vdW-DF2 it had the lowest surface energy of 12 endings with the film's own formula, of 4 low-index faces that aren't polar, each in its smallest cell. In rev-vdW-DF2's tests of this slab with Cl, CO and an adatom, a finer k-mesh than the energies' moved an energy of adsorption by up to 0.02 eV (0.7%), a wider cell (where the site was the same) by 0.006 eV (0.3%), and more held layers by 0.03 eV (1.1%), where the percentages are of those energies' mean size. Vibrations are taken on a rigid slab, so by the reduced mass the stretch of a bond to one of its N, other than H's, can be a quarter or more too low. The film is taken to be this form of the crystal, though it may grow in another, or be amorphous.", "method": "Plane-wave PAW DFT in our DFT code. rev-vdW-DF2 made the structures and vibrations, from starts that learned potentials proposed, and r²SCAN+rVV10, optB88-vdW and RPBE are single points on those structures. optB88-vdW is close kin to rev-vdW-DF2, so their agreement shows little, and RPBE has no dispersion, so it binds large fragments too weakly. A star marks what is adsorbed. Each fragment is alone in its cell on a clean face, where a film that grows is crowded and rough. Energies are electronic, with no zero-point energy unless they say so. The slab is Ta48N48, with its lowest 56 atoms held, in a cell of 1.12 nm² by 27.5 Å, with a dipole correction. Its k-mesh is 2×2 shifted for structures and 3×3 shifted for energies, which are extrapolated from a Gaussian smearing of 0.2 eV. Each energy had a search for lower electronic states. rev-vdW-DF2's also tested for a magnet, and the other methods have spin only where it found one. Wavenumbers are with the slab held still, so by the reduced mass the stretch of a bond to one of its atoms is too low, by up to about half where that atom is much the lighter. Reactants and products are each at their lowest found, and apart, from runs that aren't among those timed here. For a metal complex that any cycle doses, a whole silane, H2, O2, O3 and N2O, that is only among the forms in which it lands from the gas. Atoms count as bonded within 1.22 times the sum of their covalent radii plus 0.1 Å, and hollows of different stacking aren't told apart.", "search": "The learned potential PET-MAD began 36 scans and 80 guesses with the bonds half made, and refined the lowest. DFT tried 1 of the lowest paths, and a lower one may exist. Moves between sites and conformers are taken to be faster than the step. One calculator jumped between all these structures, which is the likely cause of any warning on its trajectory's energy.", "known_errors": ["Against 15 barriers of small molecules on Ru, Rh, Ir and NiAl, derived from measurements (three are those of functionals that match molecular beams, one of them RPBE), the mean absolute error was 0.41 eV (46% of the mean size) in rev-vdW-DF2, 0.50 (55%) in r²SCAN+rVV10, 0.35 (39%) in optB88-vdW and 0.16 (18%) in RPBE. On average rev-vdW-DF2 put the 7 from the gas 0.56 eV (77%) too low, the 5 splittings on the surface 0.29 eV (31%) too low and the 3 recombinations 0.28 eV (22%) too high. In rev-vdW-DF2, 29 differences between them of over 0.2 eV (0.87 on average) were 58% off, and 86% had the right sign. So rev-vdW-DF2 missed our pass mark (0.2 eV and 25%, with differences under 50% off and 85% right in sign). RPBE met it. Trends between faces are barely tested. No measured case had a halogen, a precursor or a large ligand, or was on Mo or a silicide.", "In all 26 whole reactions that were checked against tabulated enthalpies (of metal halides, carbonyls and RuO₄), all four methods put the way from the gaseous precursor to the film too far uphill, by a mean 1.6 to 1.9 eV a molecule (47% to 57% of the mean size). Their spread doesn't show this error, and how it's shared among the steps is unknown.", "A random 162 steps were searched again on PET-MAD alone, about three times as hard and from another seed. In rev-vdW-DF2 its top was over 0.1 eV lower (about 14% of a typical barrier) in 24, and that much higher in 11. Only 10 of the lower ones were converged saddles that lead to the products, and those were at most 0.5 eV lower.", "As a test of the program alone, VASP made r²SCAN+rVV10 single points on the same structures for 1099 steps of smaller fragments without spin. Its barriers differed from our DFT code's by a mean 0.004 eV (0.6% of their mean size), and by at most 0.03."], "outcome": "On the lowest proposed path DFT found no saddle, and its products relaxed straight back to the reactants. The path may rise further, so the barrier is a lower bound for it. The top is no stationary point: DFT relaxed it with its reacting coordinates held where PET-MAD's path was highest, and with springs on any other bond within the adsorbate that was about to part.", "in_rev-vdW-DF2": {"apart": {"TaH*": "Ta to 2 N and 4 Ta; H to 1 Ta", "H*": "H to 2 Ta", "Ta*": "Ta to 2 N and 4 Ta"}, "along_the_path": {"before": {"eV_against_the_top_on_the_structures_mesh": -1.9, "parting_Ta1–H2_Å": 1.91, "forming_H2–H3_Å": 2.52, "bonded": "Ta to 2 N and 4 Ta; H to 1 Ta"}, "top": {"eV_against_the_top_on_the_structures_mesh": 0.0, "parting_Ta1–H2_Å": 3.66, "forming_H2–H3_Å": 0.72, "bonded": "Ta to 2 N and 4 Ta"}}, "at_the_top": {"bonds_to_the_slab_Å": {"Ta1–N(s)": [1.99, 2.01], "Ta1–Ta(s)": [2.79, 2.8, 3.07, 3.28]}, "own_bonds_Å": {"H2–H3": 0.72}, "bader_charge_e": 0.83, "bader_charges_e": {"Ta1": 0.84, "H2": 0.0, "H3": -0.01}, "work_function_eV": {"clean": 4.28, "with_it": 3.77}, "d_band_centre_of_the_bonded_atoms_when_clean_eV": 0.95, "largest_move_of_a_slab_atom_Å": 0.22, "wavenumbers_cm-1": "925i 898i 82i 78 94 135 137 184 4713", "structure_Å": "Ta1 0.00 0.00 0.92; H2 1.35 1.48 3.98; H3 0.68 1.55 4.25; Ta(s) -1.72 0.17 -1.28; Ta(s) 0.29 -2.49 -0.86; Ta(s) 0.23 2.75 -0.85; N(s) 0.34 0.71 -0.94; Ta(s) 2.42 0.07 -0.49; N(s) -1.21 -1.40 0.19"}}, "notes": ["H2* has no energy, as it relaxed to 2 H*."], "run_times": ["a search for a fragment's poses with the learned potential PET-MAD (98 atoms): 224 s on 16 vCPUs (Intel Xeon).", "a search for a step's saddles with the learned potential PET-MAD (99 atoms): 3,217 s on 16 vCPUs (AMD EPYC).", "rev-vdW-DF2 search for a saddle and its ends in our DFT code, with the learned potential PET-MAD choosing the steps (99 atoms): 1,789 s on 16 vCPUs (AMD EPYC).", "rev-vdW-DF2 relaxation of a slab in our DFT code (96 atoms): 72 s on 16 vCPUs (AMD EPYC).", "rev-vdW-DF2 single point on a slab in our DFT code, with a search for lower electronic states, 3 runs (96 to 99 atoms): 88 to 674 s each on 16 vCPUs (AMD EPYC, Intel Xeon).", "r²SCAN+rVV10 single point on a slab in our DFT code, with a search for lower electronic states, 2 runs (96 to 99 atoms): 280 to 309 s each on 16 vCPUs (AMD EPYC).", "optB88-vdW single point on a slab in our DFT code, with a search for lower electronic states, 2 runs (96 to 99 atoms): 127 to 149 s each on 16 vCPUs (AMD EPYC, Intel Xeon).", "RPBE single point on a slab in our DFT code, with a search for lower electronic states, 2 runs (96 to 99 atoms): 103 to 130 s each on 16 vCPUs (AMD EPYC, Intel Xeon).", "rev-vdW-DF2 force constants of an adsorbate by finite differences in our DFT code (99 atoms): 714 s on 16 vCPUs (Intel Xeon)."]}